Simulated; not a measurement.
{"formula": "LaRh6SiSb3", "space_group": "P-6m2", "property": "Bader charges", "method": {"name": "r²SCAN, with Bader's analysis of the density", "program": "our DFT code", "known_error": "In our tests on over 100 crystals, our DFT code's and VASP's mean charges of an element differed by 0.01 e in the median, and by about 0.3 e at most, in perchlorates, where our DFT code's match a calculation with all the electrons."}, "notes": ["A Bader charge is not an oxidation state: in a salt it's usually smaller, and in an alloy it also counts how the atoms share the space.", "Our own script averages the atoms' charges, and gives any maximum of the density on a bond between two like atoms of a non-metal or metalloid to those atoms.", "Electrons between the atoms, as in an electride, count as an atom's unless the density has a maximum there.", "The values leave out spin–orbit coupling."], "values": {"mean_charges_e": {"La": 1.53, "Rh": -0.48, "Si": 0.78, "Sb": 0.19}, "mean_basin_volumes_Å3": {"La": 20.6, "Rh": 17.3, "Si": 10.5, "Sb": 19.0}}, "structure": {"cell": {"a": 7.443, "c": 4}, "sites": [["La", "1a", 0, 0, 0], ["Rh", "3j", 0.5241, 0.4759, 0], ["Rh", "3k", 0.2095, 0.7905, 0.5], ["Si", "1c", "1/3", "2/3", 0], ["Sb", "3k", 0.807, 0.193, 0.5]], "relaxed_in": "r²SCAN", "starting_structure": "a calculated one from the Open Quantum Materials Database"}, "ground_state": {"method": "r²SCAN", "program": "our DFT code", "energy_above_hull_meV_per_atom": 7, "magnetic_order": "none"}, "run_times": {"this_property": ["Our DFT code, r²SCAN single point with Bader charges (11 atoms, 588 k-points): 48 s on 4 vCPUs (AMD EPYC)."]}}